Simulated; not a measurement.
{"formula": "YPd2Au", "space_group": "P4/mmm", "property": "electric field gradients and quadrupole couplings", "method": {"name": "r²SCAN", "program": "our DFT code", "known_error": "These runs use's own PAW data, which differ from the ground state's."}, "notes": ["The gradients are for atoms at rest. Vzz is the tensor's principal value of largest size. A coupling is the size of eQVzz/h, for the isotope's tabulated quadrupole moment Q (Stone, IAEA, INDC(NDS)-0833, 2021).", "Spin–orbit coupling is left out, which can move the gradients at and beside Au. In our tests it moved some heavy elements' by next to nothing, and Bi's in Bi₂Se₃ by over half."], "caution": "Some of these results are doubtful; see the notes after them.", "values": {"sites": {"Y": {"Vzz_1e21_V_per_m2": 1.28, "asymmetry": 0.0}, "Pd": {"Vzz_1e21_V_per_m2": -8.83, "asymmetry": 0.19, "isotope": "105Pd", "quadrupole_coupling_size_MHz": 141, "highest_NQR_line_MHz": 42.0}, "Au": {"Vzz_1e21_V_per_m2": -14.8, "asymmetry": 0.0, "Vzz_axis": "along c", "isotope": "197Au", "quadrupole_coupling_size_MHz": 196, "highest_NQR_line_MHz": 97.9}}}, "structure": {"cell": {"a": 4.21, "c": 4.018}, "sites": [["Y", "1a", 0, 0, 0], ["Pd", "2e", 0, 0.5, 0.5], ["Au", "1c", 0.5, 0.5, 0]], "relaxed_in": "r²SCAN", "starting_structure": "a calculated one from the Alexandria database"}, "ground_state": {"method": "r²SCAN", "program": "our DFT code", "energy_above_hull_meV_per_atom": 10, "magnetic_order": "none"}, "notes_on_the_results": {"notes": ["By Löwdin's projections in our DFT code, Au's d orbitals hold 9.62 electrons, and dxy + dx²−y² − (dxz + dyz)/2 − dz² is −0.03, with z along the axis of Vzz. These counts move charge from anions to cations, so they compare only between sites with like neighbours, and to about 0.03 electron. A positive imbalance makes Vzz more positive, but uneven p orbitals, which aren't counted, often outweigh it.", "The gradient at Pd is what is left of large parts that cancel. In our repeats of gradients over 0.3 × 10²¹ V/m² that passed our other checks, our DFT code's and VASP's sizes differed by over a quarter at 3 of 36 sites of Pd.", "The gradient at Au is less sure than the known error says. Those of linear gold(I) were 11 to 38% too small, and those of square-planar gold(III) up to 1.9 mm/s off, most of all where the measured one is near zero.", "At Y and Pd, a coarser mesh of k-points may change the gradient by up to a quarter, or by 0.04 × 10²¹ V/m² where it is small."]}, "run_times": {"this_property": ["Our DFT code, r²SCAN single point with electric field gradients (4 atoms, 13,718 k-points): 64 s on 4 vCPUs (Intel Xeon).", "Our DFT code, r²SCAN single point with electric field gradients on a coarser k-mesh as a check (4 atoms, 5,488 k-points): 28 s on 4 vCPUs (Intel Xeon).", "Our DFT code, r²SCAN single point (4 atoms, 2,816 k-points): 20 s on 4 vCPUs (AMD EPYC).", "Together these used 7.5 vCPU-minutes."]}}